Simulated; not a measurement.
{"formula": "Ni2Rh4Pt3", "space_group": "C2/m", "property": "electric field gradients and quadrupole couplings", "method": {"name": "r²SCAN", "program": "our DFT code", "known_error": "These runs use our DFT code's usual PAW data, as the ground state did."}, "notes": ["The gradients are for atoms at rest. Vzz is the tensor's principal value of largest size. A coupling is the size of eQVzz/h, for the isotope's tabulated quadrupole moment Q (Stone, IAEA, INDC(NDS)-0833, 2021). A site's number counts its element's sites in the structure's order.", "Spin–orbit coupling is left out, which can move the gradients at and beside Pt. In our tests it moved some heavy elements' by next to nothing, and Bi's in Bi₂Se₃ by over half.", "The gradients are those of the magnetic state, whose order, uneven filling of the orbitals or slight distortion can give a site a gradient or an asymmetry that the structure's symmetry forbids. Where it makes a site's atoms differ, the largest is given. An NQR line leaves out the hyperfine field of that order, which would split it.", "The remaining notes are on the crystal's structure and ground state.", "The magnetic orders were compared without spin–orbit coupling, which is strong on Rh, and can change which is lowest.", "r²SCAN can give a metal moments that are too large, or that the real one lacks, and can choose the wrong order."], "caution": "Some of these results are doubtful; see the notes after them.", "values": {"sites": {"Ni": {"Vzz_1e21_V_per_m2": -2.7, "asymmetry": 0.05, "isotope": "61Ni", "quadrupole_coupling_size_MHz": 10.6, "highest_NQR_line_MHz": 5.3}, "Rh1": {"Vzz_1e21_V_per_m2": -0.67, "asymmetry": 0.68}, "Rh2": {"Vzz_1e21_V_per_m2": -0.51, "asymmetry": 0.56}, "Pt1": {"Vzz_1e21_V_per_m2": 3.81, "asymmetry": 0.94, "Vzz_axis": "along b"}, "Pt2": {"Vzz_1e21_V_per_m2": -1.04, "asymmetry": 0.65, "Vzz_axis": "at 33° to its shortest bond (to Ni)"}}}, "structure": {"cell": {"a": 11.44, "b": 3.797, "c": 6.007, "beta": 108.46}, "sites": [["Ni", "4i", 0.3305, 0, 0.9993], ["Rh", "4i", 0.2213, 0, 0.3302], ["Rh", "4i", 0.4424, 0, 0.6682], ["Pt", "2a", 0, 0, 0], ["Pt", "4i", 0.1154, 0, 0.6751]], "relaxed_in": "r²SCAN", "starting_structure": "a calculated one from the Alexandria database"}, "ground_state": {"method": "r²SCAN", "program": "our DFT code", "energy_above_hull_meV_per_atom": 38, "magnetic_order": "ferromagnetic"}, "notes_on_the_results": {"notes": ["By Löwdin's projections in our DFT code, Pt1's d orbitals hold 8.88 electrons, and dxy + dx²−y² − (dxz + dyz)/2 − dz² is −0.03, with z along the axis of Vzz; Pt2's d orbitals hold 8.92 electrons, and dxy + dx²−y² − (dxz + dyz)/2 − dz² is +0.01, with z along the axis of Vzz. These counts move charge from anions to cations, so they compare only between sites with like neighbours, and to about 0.03 electron. A positive imbalance makes Vzz more positive, but uneven p orbitals, which aren't counted, often outweigh it.", "The gradient at Pt1 and Pt2 is what is left of large parts that cancel.", "The gradient at Ni is less sure than the known error says. In our repeats of gradients over 0.3 × 10²¹ V/m² that passed our other checks, our DFT code's and VASP's sizes differed by over a quarter at 17 of 48 sites of Ni, against 4% of the sites of most other elements.", "At Ni, Rh1 and Rh2, a coarser mesh of k-points may change the gradient by up to a quarter, or by 0.04 × 10²¹ V/m² where it is small.", "We haven't compared a gradient at Pt1 and Pt2 with measurement, so the known error doesn't cover it.", "Where the asymmetry is near 1, Vzz's sign and axis say little."]}, "run_times": {"this_property": ["Our DFT code, r²SCAN single point with electric field gradients (9 atoms, 3,402 k-points, spin-polarised): 6.8 min on 16 vCPUs (Intel Xeon).", "Our DFT code, r²SCAN single point with electric field gradients on a coarser k-mesh as a check (9 atoms, 1,617 k-points, spin-polarised): 86 s on 16 vCPUs (Intel Xeon).", "Our DFT code, r²SCAN single point (9 atoms, 864 k-points, spin-polarised): 79 s on 16 vCPUs (AMD EPYC).", "Together these used 2.5 vCPU-hours."]}}